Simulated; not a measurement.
{"formula": "Sr2AgAu6Si", "space_group": "C2/m", "property": "electric field gradients and quadrupole couplings", "method": {"name": "r²SCAN", "program": "dft", "known_error": "These runs use's own PAW data, which differ from the ground state's."}, "notes": ["The gradients are for atoms at rest. Vzz is the tensor's principal value of largest size. A coupling is the size of eQVzz/h, for the isotope's tabulated quadrupole moment Q (Stone, IAEA, INDC(NDS)-0833, 2021). A site's number counts its element's sites in the structure's order.", "Spin–orbit coupling is left out, which can move the gradients at and beside Au. In our tests it moved some heavy elements' by next to nothing, and Bi's in Bi₂Se₃ by over half."], "caution": "Some of these results are doubtful; see the notes after them.", "structure": {"cell": {"a": 12.174, "b": 5.642, "c": 8.743, "beta": 129.25}, "sites": [["Sr", "4i", 0.2694, 0, 0.8142], ["Ag", "2a", 0, 0, 0], ["Au", "4i", 0.2512, 0, 0.382], ["Au", "8j", 0.006, 0.2472, 0.275], ["Si", "2d", 0, 0.5, 0.5]], "relaxed_in": "r²SCAN", "starting_structure": "a calculated one from the Alexandria database"}, "values": {"sites": {"Sr": {"Vzz_1e21_V_per_m2": 1.87, "asymmetry": 0.07, "isotope": "87Sr", "quadrupole_coupling_size_MHz": 13.8, "highest_NQR_line_MHz": 2.3}, "Ag": {"Vzz_1e21_V_per_m2": -11.1, "asymmetry": 0.16}, "Au1": {"Vzz_1e21_V_per_m2": -24.4, "asymmetry": 0.15, "Vzz_axis": "at 21° to its shortest bond (to Si)", "isotope": "197Au", "quadrupole_coupling_size_MHz": 322, "highest_NQR_line_MHz": 162}, "Au2": {"Vzz_1e21_V_per_m2": -22.2, "asymmetry": 0.19, "Vzz_axis": "at 25° to its shortest bond (to Si)", "isotope": "197Au", "quadrupole_coupling_size_MHz": 293, "highest_NQR_line_MHz": 148}, "Si": {"Vzz_1e21_V_per_m2": 1.51, "asymmetry": 0.31}}}, "ground_state": {"method": "r²SCAN", "program": "dft", "energy_above_hull_meV_per_atom": 103, "magnetic_order": "none"}, "notes_on_the_results": {"notes": ["By Löwdin's projections in the DFT code, Au1's d orbitals hold 9.71 electrons, and dxy + dx²−y² − (dxz + dyz)/2 − dz² is +0.07, with z along the axis of Vzz; Au2's d orbitals hold 9.69 electrons, and dxy + dx²−y² − (dxz + dyz)/2 − dz² is +0.08, with z along the axis of Vzz. These counts move charge from anions to cations, so they compare only between sites with like neighbours, and to about 0.03 electron. A positive imbalance makes Vzz more positive, but uneven p orbitals, which aren't counted, often outweigh it.", "The gradient at Au1 and Au2 is less sure than the known error says. Those of linear gold(I) were 11 to 38% too small, and those of square-planar gold(III) up to 1.9 mm/s off, most of all where the measured one is near zero.", "At Sr, Ag and Si, a coarser mesh of k-points may change the gradient by up to a quarter, or by 0.04 × 10²¹ V/m² where it is small."]}, "run_times": {"this_property": ["r²SCAN single point with electric field gradients (10 atoms, 1,792 k-points): 50 s on 16 vCPUs (Intel Xeon).", "r²SCAN single point with electric field gradients on a coarser k-mesh as a check (10 atoms, 864 k-points): 2.5 min on 4 vCPUs (Intel Xeon).", "r²SCAN single point (10 atoms, 384 k-points): 30 s on 16 vCPUs (Intel Xeon).", "Together these used 31 vCPU-minutes."]}}